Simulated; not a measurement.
{"formula": "MnFe3Ga", "space_group": "P2_1/m", "property": "magnetic moments under pressure", "method": {"name": "r²SCAN, from cells of slightly less and more volume with the shape and atoms relaxed, at 0 K", "program": "dft", "known_error": "In our tests of r²SCAN on three strongly magnetic metals, the net moment's fall with pressure was within 12% of the measured one in two of them, but three times too small in YFe₂, and in 29 crystals whose d ln m/d ln V was 1 or more, another meta-GGA found no magnetic order in half, and typically differed by a factor of two in the rest."}, "notes": ["The remaining notes are on the crystal's structure and ground state.", "r²SCAN puts the magnetic metals Cr, Fe and Co too low in energy beside many of their compounds, so one that has been made can seem unstable, most of all where that element is among its competing phases.", "r²SCAN can give a metal moments that are too large, or that the real one lacks, and can choose the wrong order."], "values": {"log_moment_slope_with_log_volume": 0.71, "hydrostatic_bulk_modulus_GPa": 131}, "structure": {"cell": {"a": 4.782, "b": 4.182, "c": 6.459, "beta": 102.34}, "sites": [["Mn", "2e", 0.0382, 0.25, 0.3657], ["Fe", "2e", 0.2468, 0.25, 0.7701], ["Fe", "2e", 0.6342, 0.25, 0.5685], ["Fe", "2e", 0.8544, 0.25, 0.9529], ["Ga", "2e", 0.4509, 0.25, 0.1746]], "relaxed_in": "r²SCAN", "starting_structure": "a calculated one from the Alexandria database"}, "ground_state": {"method": "r²SCAN", "program": "dft", "energy_above_hull_meV_per_atom": 82, "magnetic_order": "ferromagnetic"}, "notes_on_the_results": {"notes": ["With 2% less and more volume (steps of 0.02 in ln V), and the shape and atoms relaxed, in the same magnetic order, the pressure changes by +2.79 and −2.45 GPa, which is a bulk modulus of 131 GPa. Each 1% of volume changes a by 0.36%, b by 0.29% and c by 0.34%, and the angles too.", "The integral of the spin density's size, which is 2.47 μB per atom, changes by −1.39% when squeezed and by +1.43% when stretched, so d ln m/d ln V is 0.71. The net moment changes by −0.146 and +0.156 μB per formula unit."]}, "run_times": {"this_property": ["r²SCAN relaxation in a fixed cell, 9 runs (10 atoms, 672 k-points, spin-polarised): from 31 s (2 steps) to 61 s (4 steps) on 16 vCPUs, summing to 6.6 min."]}}